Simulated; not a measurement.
{"formula": "CaPtSi", "space_group": "P2_13", "property": "plasma frequency and Fermi velocity", "method": {"name": "r²SCAN", "program": "The DFT code and BoltzTraP2 26.3.1", "known_error": "In our tests on 28 metals, its plasma frequencies missed the measured ones by 13% in the median and were mostly too high, most of all in the magnets Fe and FeSn, at 1.7 and 2.6 times the measured."}, "notes": ["BoltzTraP2 interpolated the bands from 60 irreducible k-points. The sums over the Fermi surface are at 300 K, without spin–orbit coupling. The plasma frequency is Drude's, unscreened. All electrons are taken to have one mean free path λ, which isn't calculated. Correlations that make electrons heavier are left out."], "caution": "The crystal's structure or ground state is in some doubt; see the notes after the results.", "structure": {"cell": {"a": 6.344}, "sites": [["Ca", "4a", 0.1239, 0.1239, 0.1239], ["Pt", "4a", 0.8295, 0.8295, 0.8295], ["Si", "4a", 0.4172, 0.4172, 0.4172]], "relaxed_in": "r²SCAN", "starting_structure": "a calculated one from the Materials Project"}, "values": {"plasma_frequency_eV": 2.85, "rms_fermi_velocity_1e5_m_per_s": 6.15, "resistivity_times_mean_free_path_1e-16_ohm_m2": 37.7}, "ground_state": {"method": "r²SCAN", "program": "dft", "energy_above_hull_meV_per_atom": 0, "magnetic_order": "none"}, "notes_on_the_results": {"notes": ["The remaining notes are on the crystal's structure and ground state.", "Only estimates put some other structures of this formula higher, so one may still be lower. They rest partly on a stored DFT result in the DFT code's r²SCAN+rVV10, shifted by a fit to the scale of the DFT code's r²SCAN, and partly on a structure that a learned potential relaxed, and DFT didn't."]}, "run_times": {"this_property": ["r²SCAN single point with band energies (12 atoms, 250 k-points, bands at 35 k-points): 47 s on 4 vCPUs (Intel Xeon Platinum 8375C).", "r²SCAN single point with band energies, 2 runs (12 atoms, 250 k-points): 12 s (bands at 60 k-points) and 44 s (bands at 320 k-points) on 16 vCPUs (Intel Xeon).", "BoltzTraP2, band interpolation and Boltzmann transport, 2 runs (12 atoms, 6 bands): 5 s (35 irreducible k-points) and 5 s (60 irreducible k-points) on 4 vCPUs (Intel Xeon).", "Together these used 19 vCPU-minutes."]}}